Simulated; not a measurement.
{"formula": "YPO4", "space_group": "I4_1/amd", "property": "the electronic and static permittivities, Born charges and optical vibrations at Γ", "method": {"name": "the dielectric response, starting from the crystal as relaxed in r²SCAN", "program": "our DFT code", "run_in": "r²SCAN", "as_run": ["Our DFT code calculated the response to a field and the vibrations at Γ by perturbation theory in r²SCAN, for the relaxed crystal."], "by_quantity": ["birefringence: r²SCAN, of the electrons alone, at long wavelengths; in size", "refractive index: r²SCAN, of the electrons alone, at long wavelengths"], "in_general": "Perturbation theory gives the electronic permittivity and, except in most magnets, the Born charges. Where it can't take the ground state's functional, another stands in. Harmonic vibrations give the ions' part. Against measurements, r²SCAN's electronic permittivity was typically 5% off (HSE06's 2%), at worst 31% high or 66% low, and the top frequency 3%. Across 120 crystals, r²SCAN's static permittivity was typically 4% off below 20, and 21% above. Our DFT code gives the electrons' response and force constants. A repeat uses VASP. Our own scripts take slopes where runs give only forces or Berry phases, impose symmetry and sum rules, find the modes, and apply Gonze and Lee's formulas."}, "notes": ["Our DFT code calculated the response to a field and the vibrations at Γ by perturbation theory in r²SCAN, for the relaxed crystal."], "values": {"electronic_permittivity": 3.12, "static_permittivity": 8.6, "refractive_index": 1.766, "birefringence": 0.101, "lowest_optical_vibration_at_Γ_in_cm⁻¹": 116, "highest_vibration_at_Γ_without_the_longitudinal_shift_in_cm⁻¹": 1057, "highest_vibration_at_Γ_with_the_longitudinal_shift_in_cm⁻¹": 1184}, "structure": {"origin_choice": 2, "cell": {"a": 6.904, "c": 6.026}, "sites": [["Y", "4a", 0, 0.75, 0.125], ["P", "4b", 0, 0.25, 0.375], ["O", "16h", 0, 0.0754, 0.2157]], "relaxed_in": "r²SCAN", "starting_structure": "a measured one from the Crystallography Open Database"}, "notes_on_the_results": {"notes": ["Electronic permittivity ε∞, with the ions held: 3.00 in the plane of a and b and 3.36 along c, with a mean of 3.12. Well below the gap and above the vibrations, the mean gives a refractive index of 1.766, and the birefringence is 0.101, with the higher index for a field along c.", "Born charges in e, as means over directions: Y +3.91, P +3.73 (principal values +3.39, +3.39 and +4.40), O −1.91 (principal values −2.90, −1.79 and −1.05).", "Static permittivity, with the ions free and the cell held: 8.22 in the plane of a and b and 9.33 along c, with a mean of 8.59. Of the 5.47 that the ions add to the mean, 2.59 comes from the vibration at 221 cm⁻¹ (kinetic energy 47% Y, 41% O and 11% P), 1.64 from that at 299 cm⁻¹ (49% Y and 45% O) and 0.51 from that at 988 cm⁻¹ (59% O and 41% P). The polar vibrations' mean frequency, weighted by what each adds and taken over inverse squares, is 271 cm⁻¹.", "Optical vibrations at Γ, without the longitudinal shift, run from 116 to 1057 cm⁻¹, and number 33. The lowest one's kinetic energy is 100% O, and the highest one's 55% O and 45% P. With the field that a long polar wave brings, the highest frequency in any direction is 1184 cm⁻¹."]}, "run_times": {"this_calculation": ["Our DFT code, r²SCAN DFPT Γ-point phonons, permittivity and Born charges with their ground state (12 atoms, 4×4×4 k-mesh, 4×4×4 k-mesh for the density and further k-points of its own for the field's response): 24 s on 16 vCPUs (Intel Xeon)."]}}